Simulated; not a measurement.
{"formula": "CsYCo2Br8", "space_group": "C2/m", "property": "orbital make-up of the electronic states", "method": {"name": "r²SCAN+U+rVV10 (U = 2.3 eV on Co), with Löwdin's projections of the states", "program": "our DFT code", "known_error": "In our tests on eleven compounds of Cr to Ni, VASP's U, which acts on other orbitals than our DFT code's, gave the d states 1 to 9 points more of the valence edge, in one made the lowest empty state another band's, and moved the d states' centre up by up to 0.4 eV and the anion's p down by up to 0.6 in the five where those were compared, while another choice of orbitals often changes a share by 10 to 60% of itself."}, "notes": ["Our DFT code projects the states on free atoms' orbitals, made orthogonal by Löwdin's method, and our own script averages over energy, so counts and shares are approximate.", "A shell's centre is the mean energy of the middle 80% of its filled states, over all its element's atoms, and its marks are the means around their 10% and 90% points. Its count includes its share of the bonds, so a formally empty shell has one too.", "Energies are from the valence-band top, and states are counted down to −12 eV, or −17 for Cs 5p, Y 4d and Br 4p. A shell may have gaps between its marks, so its centre is a mean and needn't be a level. Weight in a distant band can pull a mark far out, and the centre too.", "The U lowers the filled states of the shell that it acts on and raises the empty ones, so these figures depend on its size.", "The shares of the highest filled and the lowest empty state are means over any states that are degenerate with them. Those within 0.3 eV can differ, since a flatter band nearby can outweigh that state.", "The rest of the states lies in shells that aren't named, such as most elements' outer s, or in no orbital, as between the atoms. Most metals' empty p shells aren't projected on, so their neighbours' counts and shares take in part of that weight.", "The empty d shell of Cs isn't projected on, so the other atoms' shares take in part of that weight.", "The d shell of Y is wide enough to take in part of the neighbours' states, so its weight in the filled states can be too high.", "These states are calculated without spin–orbit coupling, which would split Br 4p and Cs 5p.", "The remaining notes are on the crystal's structure and ground state.", "In our tests on five chlorides and bromides, the gap in r²SCAN with a U was up to 1.5 eV too narrow.", "r²SCAN+U+rVV10 can choose the wrong magnetic order, or give one to a crystal that really has none."], "caution": "The crystal's structure or ground state is in some doubt; see the notes after the results.", "structure": {"cell": {"a": 10.993, "b": 7.597, "c": 10.036, "beta": 101.59}, "sites": [["Cs", "2a", 0, 0, 0], ["Y", "2c", 0, 0, 0.5], ["Co", "4i", 0.397, 0, 0.7105], ["Br", "4i", 0.2509, 0, 0.4929], ["Br", "4i", 0.3227, 0, 0.9143], ["Br", "8j", 0.041, 0.2535, 0.7072]], "relaxed_in": "r²SCAN+U+rVV10 (U = 2.3 eV on Co)", "starting_structure": "a calculated one from the Alexandria database"}, "values": {"filled_shells": {"Cs 5p": {"electrons_per_atom": 6.0, "centre_eV": -6.79, "lower_mark_eV": -6.8, "upper_mark_eV": -6.8}, "Y 4d": {"electrons_per_atom": 1.6, "centre_eV": null, "lower_mark_eV": null, "upper_mark_eV": -1.2}, "Co 3d": {"electrons_per_atom": 7.3, "centre_eV": -3.41, "lower_mark_eV": -4.9, "upper_mark_eV": -1.0}, "Br 4p": {"electrons_per_atom": 5.5, "centre_eV": -1.74, "lower_mark_eV": -3.5, "upper_mark_eV": -0.4}}, "shares_within_0.3_eV_of_the_valence_band_top_percent": {"Br 4p": 87, "Co 3d": 11, "the rest": 1}, "shares_within_0.3_eV_of_the_conduction_band_bottom_percent": {"Co 3d": 81, "Br 4p": 9, "Y 4d": 5, "the rest": 5}, "shares_of_the_highest_filled_state_percent": {"Br 4p": 90, "Co 3d": 9, "the rest": 1}, "shares_of_the_lowest_empty_state_percent": {"Co 3d": 81, "Br 4p": 9, "Y 4d": 3, "the rest": 6}}, "ground_state": {"method": "r²SCAN+U+rVV10", "program": "our DFT code", "energy_above_hull_meV_per_atom": 78, "magnetic_order": "antiferromagnetic"}, "notes_on_the_results": {"notes": ["Part of Y 4d lies far down, among the s bands, which pull its lower mark down to −13.8 eV, and can pull its centre too, which comes out at −3.58 eV, so neither is given as a value.", "The highest energy at which Cs 5p holds most of the states is −6.70 eV, and the next band begins 1.70 eV above that.", "The remaining notes are on the crystal's structure and ground state.", "The electrons with a U may settle in several states, and this is the lowest that a search found in this cell."]}, "run_times": {"this_property": ["Our DFT code, r²SCAN+U+rVV10 single point with density of states (12 atoms, 48 k-points, 486-point k-mesh for the density of states, spin-polarised): 1.9 min on 16 vCPUs (Intel Xeon)."]}}